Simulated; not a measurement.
{"formula": "ZnWO3F2", "space_group": "Cmcm", "property": "point defect", "of": {"defect": "Nb on W's site"}, "method": {"name": "r²SCAN supercell at one k-point, searched from several starting structures in PBEsol, corrected for its size, and set against HSE06's band edges", "program": "VASP 6.6.1, with our DFT code for the band edges and the permittivity, and pydefect 0.10.1 for the correction", "known_error": "Twenty-four acceptors' levels were 0.26 eV from measured ones on average, and mostly too deep; formation energies were 0.5 eV off for Schottky and Frenkel pairs, nearly all in halides, and a like calculation of neutral oxygen vacancies was 0.8 eV off."}, "notes": ["Charges from +1 to −1 were calculated, in a supercell of 70 atoms whose images lie 9.6 Å apart. There, at one mean-value k-point, away from Γ, VASP relaxed nine defect structures with PBEsol, and then, with r²SCAN, the best at each charge that the defect held. A relaxation stops, often at its first step in the second functional, once it is predicted to gain under 4 meV more in the first or 8 meV in the second, and that gain is counted. One that runs out of steps may have up to 50 meV left. The size correction (after Kumagai and Oba) uses a static permittivity of 9 to 62 by axis.", "The band edges are HSE06's, by our DFT code, 5.0 eV apart. Aligned by the mean electrostatic potential, HSE06's valence-band top lies 0.82 eV below r²SCAN's, and its conduction-band bottom 0.42 eV above r²SCAN's, whose gap is 3.81 eV with the supercell's settings. These values leave out spin–orbit coupling, which narrows the ground state's gap by 0.03 eV. Unless it is said below, a deep level stays put while those edges move, so its depth changes by that edge's shift.", "Each charge's spin was chosen at a k-point that splits degenerate levels, and in PBEsol unless another came close there, so a higher one may be the true one. Only the nearest neighbours are listed, so longer bonds may be left out.", "The remaining notes are on the crystal's structure and ground state.", "In a wide-gap oxide of Ti, V, Nb, Ta, Mo or W, the gap in r²SCAN is typically 0 to 15% below the measured edge of absorption, by our tests."], "caution": "Some of these results are doubtful; see the notes after them.", "values": {"stable_charges": null, "transition_levels": null}, "structure": {"cell": {"a": 3.655, "b": 10.042, "c": 9.627}, "sites": [["Zn", "4a", 0, 0, 0], ["W", "4c", 0, 0.2686, 0.25], ["O", "4c", 0, 0.8136, 0.25], ["O", "8f", 0, 0.157, 0.11], ["F", "8f", 0, 0.4296, 0.1095]], "relaxed_in": "r²SCAN", "starting_structure": "a calculated one from the Open Quantum Materials Database"}, "ground_state": {"method": "r²SCAN", "program": "our DFT code", "energy_above_hull_meV_per_atom": 14, "magnetic_order": "none"}, "notes_on_the_results": {"notes": ["The defect's levels aren't settled, since at a charge of +1 a run didn't finish or didn't settle.", "The study goes on without counting those runs of the defect, so none of the numbers below is settled. As the Fermi level rises through the gap, the defect's charge goes from 0 to −1. (0/−1) lies 1.40 eV above the valence-band top and 3.63 eV below the conduction-band bottom. A missing state could only deepen the acceptor level.", "At a charge of −1, it has 4 O at 1.82 to 1.99 Å and 2 F at 2.22 Å, where W had 4 O at 1.75 to 1.88 Å and 2 F at 2.11 Å. At a charge of 0, with one unpaired electron and 83% of the atoms' spin on two O, it has 4 O at 1.89 to 1.94 Å and 2 F at 2.08 Å, where W had 4 O at 1.75 to 1.88 Å and 2 F at 2.11 Å.", "Formation energy, not settled: 1.43 eV with the Fermi level in mid-gap (2.54 eV at the valence-band top and −1.09 eV at the conduction-band bottom), under the conditions of growth that favour the defect most, with chemical potentials, counted from the elements at 0 K, of −7.55 eV for Nb and −5.95 eV for W, in equilibrium with O₂ gas at 1000 K and 1 bar, solid ZnF₂ from the Materials Project, solid WO₃ from the Materials Project, solid NbO₂F from our own calculations and solid ZnWO₄ from the Materials Project. Where the energy is below zero, the defect would form until it had moved the Fermi level. These energies put the crystal 14 meV per atom above its competing phases of other formulas, which is within the functional's error, so it is taken as level with them, which narrows the chemical potentials' range or fixes them.", "At a charge of 0 the defect can capture an electron from the conduction-band bottom, which frees 3.63 eV. Its luminescence isn't settled, since its levels aren't, so these numbers are only for information. The atoms then move, by 3.4 amu^½ Å in mass-weighted distance, and give 1.50 eV to phonons, so the emission peaks at 2.14 eV. Of that relaxation, 0.49 eV is the correction for the cell's size, mostly for the ions' polarisation beyond it. The motion and its forces are only those within the cell. By the forces that set off that motion, the phonons' mean energy is 54 meV, and so the Huang–Rhys factor is 28. That makes the band 0.67 eV wide at half its height in the cold, and 0.76 eV at 300 K. The two states' parabolas cross 0.76 eV up, which is the classical barrier to capture without light. Any error in HSE06's gap passes into these energies.", "At a charge of +1 at least one starting structure didn't settle, or rearranged the whole cell, and is left out. Where Nb has a partly filled d or f shell, its levels are less sure, since r²SCAN misplaces such a shell. At a charge of +1 a state with two unpaired electrons lay lowest in PBEsol, but had some of its charge in a band. So the one that was kept, with no unpaired electrons, may be an excited state, and that charge more stable than it seems.", "The remaining notes are on the crystal's structure and ground state.", "The crystal's relaxation began in space group P2_1/m with 14 atoms in the primitive cell, and ended within 0.03 Å of the higher symmetry of space group Cmcm."]}, "run_times": {"this_property": ["Our DFT code, r²SCAN single point, 2 runs (14 atoms): 8 s (60 k-points) and 16 s (234 k-points) on 4 vCPUs (AMD EPYC).", "Our DFT code, HSE06 single point with band energies (14 atoms, 30 k-points, bands at 7 k-points): 61 s on 16 vCPUs (AMD EPYC).", "Our DFT code, r²SCAN single point with band energies (14 atoms, 108 k-points, bands at 4 k-points): 12 s on 4 vCPUs (AMD EPYC).", "Our DFT code, r²SCAN DFPT Γ-point phonons, permittivity and Born charges with their ground state (14 atoms, 60 k-points, further k-points of its own for the field's response): 36 s on 16 vCPUs (AMD EPYC).", "pydefect, finite-size charge corrections, 12 runs: 2 to 3 s each on 4 vCPUs, summing to 31 s.", "Its runs, timed or not, include those on the perfect crystal, and any on an element, but not those behind its hull of competing phases."]}}